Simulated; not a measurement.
{"formula": "Tl4TeSe4", "space_group": "C2/m", "property": "plasma frequency and Fermi velocity", "method": {"name": "r²SCAN+rVV10", "program": "The DFT code and BoltzTraP2 26.3.1", "known_error": "In our tests on 28 metals, its plasma frequencies missed the measured ones by 13% in the median and were mostly too high, most of all in the magnets Fe and FeSn, at 1.7 and 2.6 times the measured."}, "caution": "Some of these results are doubtful; see the notes after them.", "structure": {"cell": {"a": 13.799, "b": 4.157, "c": 10.702, "beta": 121.57}, "sites": [["Tl", "4i", 0.1774, 0, 0.7515], ["Tl", "4i", 0.4197, 0, 0.6011], ["Te", "2a", 0, 0, 0], ["Se", "4i", 0.1777, 0, 0.2943], ["Se", "4i", 0.3884, 0, 0.0575]], "relaxed_in": "r²SCAN+rVV10", "starting_structure": "a calculated one from the Alexandria database"}, "values": {"plasma_frequency_eV": null, "rms_fermi_velocity_1e5_m_per_s": null, "resistivity_times_mean_free_path_1e-16_ohm_m2": null}, "ground_state": {"method": "r²SCAN+rVV10", "program": "dft", "energy_above_hull_meV_per_atom": 0, "magnetic_order": "none"}, "notes_on_the_results": {"notes": ["BoltzTraP2 interpolated the bands from 1667 irreducible k-points. The sums over the Fermi surface are at 300 K, without spin–orbit coupling. The plasma frequency is Drude's, unscreened. All electrons are taken to have one mean free path λ, which isn't calculated. Correlations that make electrons heavier are left out. The figures below failed a check, so they are only a guide, and aren't given as values.", "The plasma frequency is 0.21 eV along b, 0.18 at 2° from a and 0.11 at 2° from the normal to the ab plane, with a root mean square of 0.17. The root-mean-square velocity is 2.47 × 10⁵ m/s. On their own k-mesh, these sums have 0.005 states per eV and atom at the Fermi level.", "The resistivity times λ is 3200 × 10⁻¹⁶ Ω m² along b, 3900 along a and 8800 normal to the ab plane, with a harmonic mean of 4400. A product of over 999 isn't given as a value, since it is only rough, and the k-mesh's noise can make it far too low.", "With under 0.02 states per eV and atom at the Fermi level the sums are unsure, since the k-meshes may miss or misjudge such small pockets of carriers. The valence and conduction bands overlap by next to nothing, if at all, so the number of carriers depends strongly on the temperature.", "A plasma frequency under 0.2 eV may be mostly the k-mesh's noise.", "The remaining notes are on the crystal's structure and ground state.", "The ground state's bands, in r²SCAN+rVV10, touch or overlap only slightly, and that functional can close a real gap."]}, "run_times": {"this_property": ["r²SCAN+rVV10 single point with band energies, 7 runs (9 atoms, 108 k-points): from 11 s (bands at 239 k-points) to 49 s (bands at 320 k-points) on 16 vCPUs, summing to 3.2 min.", "BoltzTraP2, band interpolation and Boltzmann transport, 4 runs (9 atoms, 3 bands): from 2 s (239 irreducible k-points) to 13 s (1,667 irreducible k-points) on 4 vCPUs (AMD EPYC), summing to 21 s.", "Together these used 53 vCPU-minutes."]}}